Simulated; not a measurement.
{"formula": "Se", "space_group": "P3_121", "property": "point defect", "of": {"defect": "O on Se's site"}, "method": {"name": "HSE06 supercell at one k-point, with the atoms held where r²SCAN+rVV10 left them after a search in PBEsol, and corrected for its size", "program": "VASP 6.6.1, with our DFT code for the band gap and the permittivities, and pydefect 0.10.1 for the correction", "known_error": "This sort of defect wasn't checked systematically, but donors' levels deeper than 0.1 eV were 0.3 eV from measured ones on average, and anion vacancies' 0.5 eV."}, "notes": ["Charges from +2 to −2 were calculated, in a supercell of 54 atoms whose images lie 12.5 Å apart. There, at one mean-value k-point, away from Γ, VASP relaxed 14 defect structures with PBEsol, and then, with r²SCAN+rVV10, the best at each charge that the defect held. A relaxation stops, often at its first step in the second functional, once it is predicted to gain under 4 meV more in the first or 8 meV in the second, and that gain is counted. One that runs out of steps may have up to 50 meV left. The size correction (after Kumagai and Oba) uses a static permittivity of 9.9 to 15.6 by axis.", "Only the nearest neighbours are listed, so longer bonds may be left out."], "caution": "Some of these results are doubtful; see the notes after them.", "structure": {"cell": {"a": 4.299, "c": 5.036}, "sites": [["Se", "3a", 0.2282, 0, "1/3"]], "relaxed_in": "r²SCAN+rVV10", "starting_structure": "a measured one from the Crystallography Open Database"}, "values": {"host_band_gap_eV": 1.57, "stable_charges": [0, -1, -2], "transition_levels": [{"charges": "0/-1", "above_valence_band_eV": 1.29, "below_conduction_band_eV": 0.28}, {"charges": "-1/-2", "above_valence_band_eV": 1.41, "below_conduction_band_eV": 0.16}]}, "ground_state": {"method": "r²SCAN+rVV10", "program": "our DFT code", "energy_above_hull_meV_per_atom": 0, "magnetic_order": "none"}, "notes_on_the_results": {"notes": ["VASP then ran HSE06 on three of the defect's structures and on the perfect cell, with the atoms held. Those are the states that were stable in r²SCAN or might become so, and the hybrid hasn't tested any other charge. The valence-band top is the perfect cell's highest level, moved by r²SCAN's step from its k-point to the true top, and the gap of 1.6 eV is HSE06's by our DFT code.", "As the Fermi level rises through the gap, the defect's charge goes from 0 to −1, then −2. (0/−1) lies 1.29 eV above the valence-band top and 0.28 eV below the conduction-band bottom. (−1/−2) lies 1.41 eV above the valence-band top and 0.16 eV below the conduction-band bottom. No positive state was found to be stable in the gap.", "Counting from the valence-band top, the study from r²SCAN+rVV10's energies, in the same gap, has (0/−1) at 1.02 eV; (−1/−2) at 1.27 eV.", "At a charge of 0, it has 2 Se at 1.87 Å, where Se had 2 Se at 2.39 Å, and lies 0.5 Å off the site. At a charge of −1, with one unpaired electron and 70% of the atoms' spin on one Se and one O, it has 1 Se at 1.69 Å, where Se had 2 Se at 2.39 Å (of which 1 Se is now 2.70 Å away), and lies 0.5 Å off the site. At a charge of −2, it has 2 Se at 1.71 to 2.32 Å, where Se had 2 Se at 2.39 Å, and lies 0.9 Å off the site, and one Se atom has moved 0.9 Å towards the defect's site.", "That near the conduction-band bottom, and at so high a charge, (−1/−2) may not lie in the gap at all, given the error of the correction for the cell's size.", "The charge −1 is stable by only 0.06 eV, which is within this method's error, so it may not be stable at all.", "The remaining notes are on the crystal's structure and ground state.", "At its size, the gap in r²SCAN+rVV10 is typically 20 to 40% too narrow, by our tests, and can be under half the real one."]}, "run_times": {"this_property": ["Our DFT code, r²SCAN single point, 2 runs (3 atoms): 6 s (135 k-points) and 7 s (486 k-points) on 4 vCPUs (AMD EPYC).", "Our DFT code, r²SCAN single point with band energies, 6 runs (3 atoms): from 5 s (135 k-points, bands at 32 k-points) to 8 s (135 k-points, bands at 106 k-points) on 4 vCPUs (AMD EPYC), summing to 39 s.", "Our DFT code, HSE06 single point with band energies (3 atoms, 243 k-points, bands at 5 k-points): 43 s on 16 vCPUs (AMD EPYC).", "Our DFT code, r²SCAN DFPT Γ-point phonons, permittivity and Born charges with their ground state (3 atoms, 288 k-points, 12×12×12 k-mesh for the density and further k-points of its own for the field's response): 79 s on 4 vCPUs (AMD EPYC).", "pydefect, finite-size charge corrections, 17 runs: 2 to 3 s each on 4 vCPUs (AMD EPYC), summing to 42 s.", "Its runs, timed or not, include those on the perfect crystal, and the semilocal search for the defect's structures."]}}